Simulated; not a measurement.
{"formula": "Ru3Pt2", "space_group": "C2/m", "property": "Bader charges", "method": {"name": "r²SCAN, with Bader's analysis of the density", "program": "our DFT code", "known_error": "In our tests on over 100 crystals, our DFT code's and VASP's mean charges of an element differed by 0.01 e in the median, and by about 0.3 e at most, in perchlorates, where our DFT code's match a calculation with all the electrons."}, "notes": ["A Bader charge is not an oxidation state: in a salt it's usually smaller, and in an alloy it also counts how the atoms share the space.", "Our own script averages the atoms' charges, and gives any maximum of the density on a bond between two like atoms of a non-metal or metalloid to those atoms.", "Electrons between the atoms, as in an electride, count as an atom's unless the density has a maximum there.", "The values leave out spin–orbit coupling."], "structure": {"cell": {"a": 8.597, "b": 3.828, "c": 6.077, "beta": 134.83}, "sites": [["Ru", "2a", 0, 0, 0], ["Ru", "4i", 0.3898, 0, 0.5893], ["Pt", "4i", 0.2046, 0, 0.8025]], "relaxed_in": "r²SCAN", "starting_structure": "a calculated one from the Alexandria database"}, "values": {"mean_charges_e": {"Ru": 0.26, "Pt": -0.39}, "mean_basin_volumes_Å3": {"Ru": 13.2, "Pt": 15.6}}, "ground_state": {"method": "r²SCAN", "program": "our DFT code", "energy_above_hull_meV_per_atom": 63, "magnetic_order": "none"}, "run_times": {"this_property": ["Our DFT code, r²SCAN single point with Bader charges (5 atoms, 1,215 k-points): 25 s on 4 vCPUs (AMD EPYC)."]}}